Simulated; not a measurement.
{"molecule": "CuO2", "what": "The cross section and rate for the ionisation of copper dioxide by electrons, with its polarisability, in the gas", "formula": "CuO2", "about": "Each species is calculated as one molecule in vacuum, in its lowest form found. Molecules are chosen to fill series, and some have never been made.", "series": ["The ions of MO2, in the gas"], "method": {"structure": "The lowest form found of the neutral, a quartet, from starts that the learned potential OrbMol-v2 proposed. It was relaxed in ωB97X-D3(BJ), in PySCF.", "cross_section": "The binary-encounter-Bethe (BEB) model of Kim and Rudd (Phys. Rev. A 50, 3954), a formula with no fitted constant, on the binding and kinetic energies of Hartree–Fock orbitals from PySCF 2.15.1. Those are in def2-TZVP. The level with the largest share (100%) of the orbital that ωB97X-D3(BJ)'s ion lacks is moved to ωB97M-V's vertical ionisation energy, as is any that lies above that, and the others keep Hartree–Fock's energies, which are often too deep. The rates depend strongly on those levels, so they're rougher than the peak. It's the total over all the ions that a collision gives, but leaves out excitation followed by autoionisation. Orbitals of like energies are listed together. Atoms beyond Ne have that basis uncontracted, and SBKJC core potentials, after Huo and Kim (Chem. Phys. Lett. 319, 576). Ionisation from those cores is left out.", "on_G₀W₀'s_levels": "The same sum, on ωB97X-D3(BJ)'s orbitals in that basis, with their binding energies from PySCF's G₀W₀ (density-fitted, by analytic continuation), and with no level moved. Each estimates a band of the photoelectron spectrum, without spin–orbit coupling, though beyond about 20 eV a real band often breaks up into satellites. Levels that DFT puts deeper than 40 eV only keep DFT's energies, and are marked so. A level's make-up is Löwdin's, in the free atoms' orbitals. Each spin has levels of its own, which only roughly stand for the ion's multiplets.", "dipole_and_polarisability": "ωB97M-V without its VV10 term, in PySCF, with all electrons in x2c-TZVPPall and diffuse functions. The polarisability is the electronic part alone, from the dipole in small static fields."}, "checks_against_measurements": ["On 1 measured peak cross section of a transition metal's compound, BEB on Hartree–Fock's levels is off by 0.30 Å² (2.0%), but that is too few to judge. BEB on G₀W₀'s levels is off by 9.7%.", "The rates, and the cross sections away from the peak, aren't checked.", "On 23 measured first photoelectron bands of transition metals' compounds (mostly closed shells), G₀W₀ is off by a mean of 0.25 eV (2.6%) and at most 0.7 eV, which passes the limit of 5% that was set beforehand. Their deeper levels aren't checked.", "On 16 measured polarisabilities (of hydrides, halides, three metallocenes and OsO4), ωB97M-V is off by a mean of 0.31 Å³ (3.6%), which passes the limit of 6% that was set beforehand, as do its trends. It had no case like this one, so this counts as unchecked."], "doubts": ["Some of these results are doubtful; see the notes after them."], "vertical_ionisation_energy_eV": {"ωB97M-V": 10.76, "PBE0-D3(BJ)": 10.77, "r²SCAN-D4": 11.05, "B2GP-PLYP-D3(BJ)": 9.88, "CCSD(T)": 10.67}, "Hartree–Fock_orbitals_[binding_eV,kinetic_eV,electrons]": [[12.7, 54.9, 1, "moved to the ionisation energy"], [13.1, 61.0, 1], [13.4, 63.0, 1], [13.6, 78.9, 1], [14.2, 77.1, 1], [14.8, 87.7, 1], [14.9, 63.6, 2], [16.4, 98.2, 1], [17.2, 65.2, 1], [19.7, 255.2, 2], [20.2, 269.8, 1], [21.3, 255.7, 2], [21.6, 275.7, 1], [22.3, 250.2, 2], [24.2, 273.9, 1], [31.0, 78.2, 1], [31.7, 81.6, 1], [36.1, 83.6, 2], [97.4, 138.2, 3], [99.8, 138.8, 1], [102.1, 139.8, 2], [146.7, 72.6, 1], [150.0, 73.1, 1], [560.0, 794.7, 4]], "BEB_cross_section_Å²": {"12 eV": 0.0489, "15 eV": 0.289, "20 eV": 1.15, "30 eV": 2.65, "50 eV": 4.27, "70 eV": 4.93, "100 eV": 5.21, "200 eV": 4.81, "500 eV": 3.3, "1000 eV": 2.16}, "its_peak": {"eV": 110, "Å²": 5.22}, "BEB_rate_coefficient_for_Maxwellian_electrons_m³_per_s": {"kT = 2 eV": {"value": 4.6e-17, "with_the_methods'_highest_and_lowest_ionisation_energies": [4.2e-17, 6.5e-17]}, "kT = 3 eV": {"value": 4.9e-16, "with_the_methods'_highest_and_lowest_ionisation_energies": [4.7e-16, 6e-16]}, "kT = 5 eV": {"value": 4.1e-15, "with_the_methods'_highest_and_lowest_ionisation_energies": [4e-15, 4.5e-15]}, "kT = 10 eV": {"value": 2.6e-14, "with_the_methods'_highest_and_lowest_ionisation_energies": [2.6e-14, 2.7e-14]}}, "on_G₀W₀'s_levels": {"G₀W₀_levels_[binding_eV,kinetic_eV,electrons,make-up]": [[10.9, 56.0, 1, "96% O 2p"], [11.5, 128.4, 1, "44% O 2p, 34% Cu 3d"], [12.1, 144.8, 1, "44% O 2p, 39% Cu 3d"], [12.3, 126.2, 1, "81% O 2p"], [12.5, 66.2, 1, "98% O 2p"], [12.8, 144.2, 1, "54% Cu 3d, 46% O 2p"], [12.9, 177.7, 1, "59% O 2p, 41% Cu 3d"], [13.4, 236.9, 1, "92% Cu 3d"], [13.5, 266.5, 2, "99% Cu 3d"], [13.6, 66.4, 2, "98% O 2p"], [14.2, 271.2, 2, "100% Cu 3d"], [14.9, 66.6, 1, "99% O 2p"], [15.1, 171.8, 1, "54% Cu 3d, 39% O 2p"], [15.5, 222.2, 1, "81% Cu 3d"], [16.0, 166.9, 2, "55% Cu 3d, 42% O 2p"], [27.8, 81.2, 2, "92% O 2s"], [30.6, 85.0, 2, "94% O 2s"], [82.8, 137.8, 5, "100% Cu 3p", "DFT's"], [84.0, 138.2, 1, "99% Cu 3p", "DFT's"], [126.9, 72.3, 2, "99% Cu 3s", "DFT's"], [524.7, 794.0, 4, "100% O 1s", "DFT's"]], "BEB_cross_section_Å²": {"12 eV": 0.0502, "15 eV": 0.513, "20 eV": 1.7, "30 eV": 3.43, "50 eV": 5.27, "70 eV": 6.01, "100 eV": 6.37, "200 eV": 5.97, "500 eV": 4.15, "1000 eV": 2.73}, "its_peak": {"eV": 114, "Å²": 6.4}, "BEB_rate_coefficient_for_Maxwellian_electrons_m³_per_s": {"kT = 2 eV": 7.1e-17, "kT = 3 eV": 7.4e-16, "kT = 5 eV": 5.8e-15, "kT = 10 eV": 3.4e-14}, "agreement": "Its first level, at 10.88 eV, is 1% above ωB97M-V's vertical ionisation energy. Its peak is 23% above that on Hartree–Fock's levels, and its rate at kT = 3 eV is 50% above theirs."}, "in_ωB97M-V": {"dipole_moment_D": 0.01, "mean_polarisability_Å³": 6.73}, "atoms_in_ωB97X-D3(BJ)_Å": "Cu 0.000 0.000 0.000; O 1.626 -0.148 0.596; O -1.625 0.150 -0.598", "notes_on_the_results": {"doubts": ["The double hybrid lies 0.88 eV outside the other functionals' range for the vertical ionisation energy. Either side may be wrong, as where one determinant describes a species badly.", "The doublet of CuO2 lies too close to its quartet to be sure of its spin."]}, "run_times": ["ωB97X-D3(BJ) relaxations of a neutral species, with its vibrations, and its single points in four functionals and with spin–orbit coupling, and its ions at that structure, its Hartree–Fock orbitals and its dipole in small fields, in PySCF (3 atoms): 344 s on 4 vCPUs (AMD EPYC).", "ωB97X-D3(BJ) single points of a neutral and its cation, with the neutral's Hartree–Fock orbitals and G0W0 levels, in PySCF (3 atoms): 56 s on 4 vCPUs (Intel Xeon)."]}